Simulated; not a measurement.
{"formula": "BiInS3", "space_group": "Ama2", "property": "Raman spectrum", "method": {"name": "harmonic modes at Γ, from force constants by displacements in r²SCAN+rVV10, and Born charges and Raman tensors by perturbation theory in r²SCAN, with Placzek's formula for a powder's areas at 532 nm and 300 K, off resonance", "program": "The DFT code, with our own scripts for the modes, their symmetries and their areas", "known_error": "In our tests on 40 insulators, half of 110 measured Raman lines were met within 1.4%, and nine in ten within 7%; the line of largest area was the one that is measured strongest in 8 of 10 crystals (whose spectra we took from memory), and no efficiency was set against a measured one."}, "notes": ["Strongest means of largest area. Widths aren't calculated, and a narrow line may stand taller.", "Only a few kinds of bond are examined in naming a mode's motion, so it may also stretch others.", "Polar modes are given at their transverse frequencies, with only the Raman area that is scattered within about 15 cm⁻¹ of those. Their longitudinal and oblique waves scatter at other frequencies, and are left out of the lines, the total and the shares.", "The vibrations are calculated without spin–orbit coupling, which can shift them with such heavy atoms.", "Stability away from Γ wasn't calculated."], "caution": "Some of these results are doubtful; see the notes after them.", "structure": {"cell": {"a": 3.812, "b": 19.267, "c": 6.848}, "sites": [["Bi", "4b", 0.25, 0.1553, 0], ["In", "4b", 0.25, 0.3554, 0.0147], ["S", "4b", 0.25, 0.0829, 0.3372], ["S", "4b", 0.25, 0.2345, 0.6322], ["S", "4b", 0.25, 0.4224, 0.3378]], "relaxed_in": "r²SCAN+rVV10", "starting_structure": "a calculated one from the Alexandria database"}, "values": {"lines_allowed_by_symmetry": 27, "strongest_line_cm-1": 298, "strongest_line_percent_of_area": 24, "strongest_line_efficiency_1e-9_per_cm_per_sr": 4000, "total_efficiency_1e-9_per_cm_per_sr": 17000, "lines": [{"frequency_cm-1": 19, "symmetry": "B2", "area_percent_of_strongest": null, "kinetic_energy_and_motion": "Bi 44%, In 40%, S 17%"}, {"frequency_cm-1": 36, "symmetry": "A1", "area_percent_of_strongest": null, "kinetic_energy_and_motion": "In 51%, Bi 33%, S 16%"}, {"frequency_cm-1": 42, "symmetry": "A2", "area_percent_of_strongest": null, "kinetic_energy_and_motion": "Bi 63%, In 24%"}, {"frequency_cm-1": 62, "symmetry": "A2", "area_percent_of_strongest": 2, "kinetic_energy_and_motion": "In 55%, Bi 30%, S 15%"}, {"frequency_cm-1": 67, "symmetry": "B1", "area_percent_of_strongest": 1, "kinetic_energy_and_motion": "In 48%, Bi 34%, S 18%"}, {"frequency_cm-1": 74, "symmetry": "B2", "area_percent_of_strongest": "<1", "kinetic_energy_and_motion": "In 55%, Bi 39%"}, {"frequency_cm-1": 84, "symmetry": "A1", "area_percent_of_strongest": 81, "kinetic_energy_and_motion": "Bi 57%, S 27%, In 16%"}, {"frequency_cm-1": 100, "symmetry": "B2", "area_percent_of_strongest": "<1", "kinetic_energy_and_motion": "Bi 44%, S 30%, In 27%"}, {"frequency_cm-1": 112, "symmetry": "A1", "area_percent_of_strongest": 14, "kinetic_energy_and_motion": "In 40%, Bi 39%, S 21%"}, {"frequency_cm-1": 120, "symmetry": "B1", "area_percent_of_strongest": 35, "kinetic_energy_and_motion": "S 88%; stretches Bi–S and In–S"}, {"frequency_cm-1": 146, "symmetry": "A1", "area_percent_of_strongest": 28, "kinetic_energy_and_motion": "S 74%, In 24%; stretches Bi–S"}, {"frequency_cm-1": 151, "symmetry": "A2", "area_percent_of_strongest": 20, "kinetic_energy_and_motion": "S 97%; stretches Bi–S and In–S"}, {"frequency_cm-1": 181, "symmetry": "B2", "area_percent_of_strongest": 6, "kinetic_energy_and_motion": "S 86%; stretches Bi–S"}, {"frequency_cm-1": 202, "symmetry": "A1", "area_percent_of_strongest": 21, "kinetic_energy_and_motion": "S 81%; stretches Bi–S and In–S"}, {"frequency_cm-1": 213, "symmetry": "B1", "area_percent_of_strongest": 7, "kinetic_energy_and_motion": "S 85%; stretches In–S and Bi–S"}, {"frequency_cm-1": 227, "symmetry": "A2", "area_percent_of_strongest": 5, "kinetic_energy_and_motion": "S 88%; stretches In–S and Bi–S"}, {"frequency_cm-1": 228, "symmetry": "B2", "area_percent_of_strongest": 1, "kinetic_energy_and_motion": "S 89%; stretches Bi–S"}, {"frequency_cm-1": 233, "symmetry": "B1", "area_percent_of_strongest": 3, "kinetic_energy_and_motion": "S 86%; stretches In–S"}, {"frequency_cm-1": 236, "symmetry": "A2", "area_percent_of_strongest": 11, "kinetic_energy_and_motion": "S 87%; stretches In–S and Bi–S"}, {"frequency_cm-1": 236, "symmetry": "A1", "area_percent_of_strongest": 10, "kinetic_energy_and_motion": "S 97%; stretches Bi–S"}, {"frequency_cm-1": 249, "symmetry": "B2", "area_percent_of_strongest": "<1", "kinetic_energy_and_motion": "S 81%, In 18%; stretches In–S"}, {"frequency_cm-1": 253, "symmetry": "B2", "area_percent_of_strongest": 2, "kinetic_energy_and_motion": "S 84%; stretches Bi–S and In–S"}, {"frequency_cm-1": 259, "symmetry": "A1", "area_percent_of_strongest": 11, "kinetic_energy_and_motion": "S 80%, In 18%; stretches In–S"}, {"frequency_cm-1": 277, "symmetry": "B2", "area_percent_of_strongest": 13, "kinetic_energy_and_motion": "S 94%; stretches In–S"}, {"frequency_cm-1": 279, "symmetry": "A1", "area_percent_of_strongest": 41, "kinetic_energy_and_motion": "S 94%; stretches In–S"}, {"frequency_cm-1": 288, "symmetry": "B2", "area_percent_of_strongest": 6, "kinetic_energy_and_motion": "S 91%; stretches Bi–S"}, {"frequency_cm-1": 298, "symmetry": "A1", "area_percent_of_strongest": 100, "kinetic_energy_and_motion": "S 87%; stretches Bi–S"}], "optical_modes_by_where_symmetry_allows_them": {"Raman": "5A2", "Raman and infrared": "9A1 + 4B1 + 9B2"}, "mean_electronic_permittivity": 8.02}, "ground_state": {"method": "r²SCAN+rVV10", "program": "dft", "energy_above_hull_meV_per_atom": 69, "magnetic_order": "none"}, "notes_on_the_results": {"notes": ["Its lines under 50 cm⁻¹ aren't counted among the strongest, in the shares or in the efficiencies. They lie close to the laser's own line, and their areas go nearly as the inverse square of an unsure frequency. As calculated, and in percent of the strongest line above 50 cm⁻¹, those areas are under 1 at 19, 43 at 36 and under 1 at 42 cm⁻¹.", "The line at 84 cm⁻¹ is 81% as strong as the strongest, so a small error could make them change places.", "In the vibration at 298 cm⁻¹, with the largest move of an atom taken as 0.1 Å, the first-order changes of length include −0.02 to +0.02 Å for In–S (2.55 to 2.70 Å long, and changing most at 2.70) and −0.08 to +0.01 Å for Bi–S (2.67 to 2.99 Å long, and changing most at 2.67).", "For the three strongest lines above 50 cm⁻¹, the sites with at least 15% of the kinetic energy are: S3 (71%) in the A1 line at 298 cm⁻¹; Bi (57%) and In (16%) in the A1 line at 84 cm⁻¹; S1 (60%) and S3 (21%) in the A1 line at 279 cm⁻¹. An element's sites are numbered in the structure's order.", "With a least direct gap of only 1.71 eV in r²SCAN+rVV10, the Raman strengths are rough, and in our test a gap of 1.2 eV gave ZnO the wrong strongest line. They grow fast as a gap narrows, so any error in the gap shows in them, and a laser of 2.33 eV that is near the real gap, or above it, gives other strengths, by resonance.", "The lowest frequency is too near zero to tell whether the crystal would distort, since for such a vibration a real one under 20 cm⁻¹ can't be told from an imaginary one.", "The remaining notes are on the crystal's structure and ground state.", "In a separate calculation of its elastic constants at 0 K, a strain lowered the structure's energy, so it came out mechanically unstable. These values are for it undistorted.", "The crystal lies 69 meV per atom above another structure of this formula, one built by analogy with a form of InSbS₃, in space group Pnma.", "Spin–orbit coupling narrows the gap in r²SCAN+rVV10 little, if at all. In our tests on such compounds of Pb, Bi or Po, that gap was typically 20 to 30% narrower than HSE06's, which may itself be too wide."]}, "run_times": {"this_property": ["r²SCAN+rVV10 finite-difference Γ-point phonons with their ground state (10 atoms, 60 k-points): 53 s on 16 vCPUs (AMD EPYC).", "r²SCAN DFPT permittivity and Born charges with their ground state (10 atoms, 60 k-points, further k-points of its own for the field's response): 34 s on 16 vCPUs (AMD EPYC).", "r²SCAN DFPT Raman tensors and χ⁽²⁾ with their ground state (10 atoms, 36 k-points, 576-point k-mesh for the density and further k-points of its own for the field's response): 3.6 min on 16 vCPUs (AMD EPYC).", "Together these used 80 vCPU-minutes."]}}